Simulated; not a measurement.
{"series": "A surface atom hands back one end group and leaves with two (the surface: Si(111), with one H on each top Si atom; the site: 1; the atom's bonds to the solid: 1; the added atom: Si; the group that moves: Cl)", "what_changes": "the atom's end groups", "about": "These values are gathered from the members' own records, and the series may have further members that aren't given here. A pair of members is compared in the methods that have both. The methods disagree on it if two put it in opposite orders, each by more than any stated margin, and it's otherwise too close to tell if one is within that margin. Signs are counted likewise. A percentage is null where the mean size is within the margin. Agreement between methods doesn't show that they're right.", "quantities": [{"quantity": "the reaction energy, in eV", "methods_and_checks": [{"for": ["HCl₂"], "about": "Plane-wave PAW DFT on slabs in VASP 6.6.1, with no zero-point terms. A learned potential proposed the structures, r²SCAN+rVV10 converged them, and any other method is a single point on those. Against seven measured activation energies of eliminations from silanes, halodisilanes and germanes in the gas, r²SCAN+rVV10 with zero-point terms was off by 0.18 eV on average (8%), and missed our mark on the changes between like reactions (0.28 eV off, or about 100% of their mean size). On those molecules ωB97M-V (7%) and CCSD(T) (5%) met our marks. Taking SiF₂, SiCl₂, GeCl₂ or GeBr₂ out of a whole dimer on a perfect (100) terrace needed about twice the energy that their measured desorption temperatures imply (2.1 eV or 93% more, for an assumed prefactor of 10¹⁴ per second), which missed our mark, so a real face probably loses them by another route. These checks, and any counts of repeated searches, are from calculations in our DFT code, another code. The quickest 26 of 28 steps that were searched afresh in both codes had the same sort of outcome, though in one a search found only a part of the path. Their r²SCAN+rVV10 barriers and other energies differed by a mean 0.018 eV (under 2%), and by at most 0.05 eV but for two reaction energies (0.13 and 0.28 eV), whose searches probably found different products. The other 2 weren't compared. RPBE has no dispersion term, so can put a state that dispersion binds, as it does a large adsorbed molecule, far too high. The methods' agreement is therefore also counted without it."}, {"for": ["H₂Cl"], "about": "Plane-wave PAW DFT on slabs in VASP 6.6.1, with no zero-point terms. A learned potential proposed the structures, r²SCAN+rVV10 converged them, and any other method is a single point on those. Against seven measured activation energies of eliminations from silanes, halodisilanes and germanes in the gas, r²SCAN+rVV10 with zero-point terms was off by 0.18 eV on average (8%), and missed our mark on the changes between like reactions (0.28 eV off, or about 100% of their mean size). On those molecules ωB97M-V (7%) and CCSD(T) (5%) met our marks. Taking SiF₂, SiCl₂, GeCl₂ or GeBr₂ out of a whole dimer on a perfect (100) terrace needed about twice the energy that their measured desorption temperatures imply (2.1 eV or 93% more, for an assumed prefactor of 10¹⁴ per second), which missed our mark, so a real face probably loses them by another route. These checks, and any counts of repeated searches, are from calculations in our DFT code, another code. The quickest 26 of 28 steps that were searched afresh in both codes had the same sort of outcome, though in one a search found only a part of the path. Their r²SCAN+rVV10 barriers and other energies differed by a mean 0.018 eV (under 2%), and by at most 0.05 eV but for two reaction energies (0.13 and 0.28 eV), whose searches probably found different products. The other 2 weren't compared. RPBE has no dispersion term, so can put a state that dispersion binds, as it does a large adsorbed molecule, far too high. The methods' agreement is therefore also counted without it. A value “on a cluster” is a hybrid's on the slab, corrected to the named method on a cluster that is cut from it, and so isn't independent of that hybrid's."}], "members": [{"member": "HCl₂", "r²SCAN+rVV10": 2.56, "HSE06-D3(BJ)": 2.65, "rev-vdW-DF2": 2.29, "RPBE": 1.79}, {"member": "H₂Cl", "note": "Its own record lists a doubt.", "r²SCAN+rVV10": 2.96, "CCSD(T) on a cluster": 2.78, "HSE06-D3(BJ)": 3.01, "rev-vdW-DF2": 2.71, "RPBE": 2.39, "ωB97M-V on a cluster": 2.69}], "agreement": {"margin": 0.03, "all methods but RPBE and CCSD(T) on a cluster and ωB97M-V on a cluster": {"on_each_member's_sign": {"agree": 2, "disagree": 0}, "on_each_pair's_order": {"agree": 1, "disagree": 0}}, "all methods": {"on_each_member's_sign": {"agree": 2, "disagree": 0}, "on_each_pair's_order": {"agree": 1, "disagree": 0}}, "HSE06-D3(BJ) against r²SCAN+rVV10": {"on_each_member's_sign": {"agree": 2, "disagree": 0}, "on_each_pair's_order": {"agree": 1, "disagree": 0}, "mean_difference": 0.07, "mean_absolute_difference_as_percent_of_the_mean_size": 2.5, "mean_absolute_difference_in_changes_between_members_as_percent_of_their_mean_size": 10.0}, "rev-vdW-DF2 against r²SCAN+rVV10": {"on_each_member's_sign": {"agree": 2, "disagree": 0}, "on_each_pair's_order": {"agree": 1, "disagree": 0}, "mean_difference": -0.26, "mean_absolute_difference_as_percent_of_the_mean_size": 9.4, "mean_absolute_difference_in_changes_between_members_as_percent_of_their_mean_size": 5.0}, "RPBE against r²SCAN+rVV10": {"on_each_member's_sign": {"agree": 2, "disagree": 0}, "on_each_pair's_order": {"agree": 1, "disagree": 0}, "mean_difference": -0.67, "mean_absolute_difference_as_percent_of_the_mean_size": 24.3, "mean_absolute_difference_in_changes_between_members_as_percent_of_their_mean_size": 50.0}}}]}